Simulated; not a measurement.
{"formula": "YGa2Sb", "space_group": "P4/mmm", "property": "orbital make-up of the electronic states", "method": {"name": "r²SCAN, with Löwdin's projections of the states", "program": "our DFT code", "known_error": "In our tests on 61 crystals, our DFT code and VASP agreed within 0.05 eV on a centre and 1 point on a share nine times in ten, but another choice of orbitals often changes a share by 10 to 60% of itself, and typically moves a centre by 0.1 eV, or by 0.3 for an early metal's d and 0.7 for a metal's p."}, "notes": ["Our DFT code projects the states on free atoms' orbitals, made orthogonal by Löwdin's method, and our own script averages over energy, so counts and shares are approximate.", "A shell's centre is the mean energy of the middle 80% of its filled states, over all its element's atoms, and its marks are the means around their 10% and 90% points. Its count includes its share of the bonds, so a formally empty shell has one too.", "Energies are from the Fermi level, and states are counted down to −17 eV. A shell may have gaps between its marks, so its centre is a mean and needn't be a level. Weight in a distant band can pull a mark far out, and the centre too.", "Densities of states are of both spins, and are converged to about 5%, except beside narrow peaks and in dips. Those at the Fermi level are averaged over about 0.1 eV, so beside a steep edge they take in its tail.", "The rest of the states lies in shells that aren't named, such as most elements' outer s, or in no orbital, as between the atoms. Most metals' empty p shells aren't projected on, so their neighbours' counts and shares take in part of that weight.", "The d shell of Y is wide enough to take in part of the neighbours' states, so its weight in the filled states and at the Fermi level can be too high.", "These states are calculated without spin–orbit coupling, which would split Sb 5p."], "structure": {"cell": {"a": 4.505, "c": 4.329}, "sites": [["Y", "1a", 0, 0, 0], ["Ga", "2e", 0, 0.5, 0.5], ["Sb", "1c", 0.5, 0.5, 0]], "relaxed_in": "r²SCAN", "starting_structure": "a calculated one from the Alexandria database"}, "values": {"filled_shells": {"Y 4d": {"electrons_per_atom": 2.3, "centre_eV": -2.99, "lower_mark_eV": -7.6, "upper_mark_eV": -0.5}, "Ga 4s": {"electrons_per_atom": 1.3, "centre_eV": -5.56, "lower_mark_eV": -8.8, "upper_mark_eV": -1.2}, "Ga 4p": {"electrons_per_atom": 1.9, "centre_eV": -3.44, "lower_mark_eV": null, "upper_mark_eV": -0.6}, "Sb 5s": {"electrons_per_atom": 1.5, "centre_eV": -9.57, "lower_mark_eV": -11.2, "upper_mark_eV": -4.1}, "Sb 5p": {"electrons_per_atom": 3.2, "centre_eV": -3.46, "lower_mark_eV": -7.1, "upper_mark_eV": -0.9}}, "states_at_the_fermi_level_per_eV_per_atom": 0.28, "mean_states_per_eV_per_atom_in_ranges_from_the_fermi_level": {"−1.5 to 0 eV": 0.43, "−0.3 to 0 eV": 0.34, "0 to 0.3 eV": 0.25, "0 to 1.5 eV": 0.41}, "shares_at_the_fermi_level_percent": {"Ga 4p": 37, "Y 4d": 29, "Sb 5p": 16, "Ga 4s": 10, "Sb 5s": 3, "the rest": 4}, "states_at_the_fermi_level_per_eV_per_atom_of_its_element": {"Y 4d": 0.32, "Ga 4s": 0.057, "Ga 4p": 0.21, "Sb 5s": 0.035, "Sb 5p": 0.18}}, "ground_state": {"method": "r²SCAN", "program": "our DFT code", "energy_above_hull_meV_per_atom": 192, "magnetic_order": "none"}, "notes_on_the_results": {"notes": ["Part of Ga 4p lies far down, among the s bands, which pull its lower mark down to −9.3 eV, so that isn't given as a value.", "Within 1.5 eV of the Fermi level the density of states, per eV and atom and averaged over about 0.1 eV, is highest (0.60) at −0.45 eV. It stays above half of that from −0.78 to −0.08 eV. Within 1.5 eV of the Fermi level it is lowest (0.24) at +0.10 eV."]}, "run_times": {"this_property": ["Our DFT code, r²SCAN single point with density of states (4 atoms, 8×8×8 k-mesh, 15×15×15 k-mesh for the density of states): 19 s on 4 vCPUs (AMD EPYC)."]}}